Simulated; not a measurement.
{"formula": "Ag3(PO4)2", "space_group": "P-1", "property": "orbital make-up of the electronic states", "method": {"name": "r²SCAN, with Löwdin's projections of the states", "program": "our DFT code", "known_error": "In our tests on 61 crystals, our DFT code and VASP agreed within 0.05 eV on a centre and 1 point on a share nine times in ten, but another choice of orbitals often changes a share by 10 to 60% of itself, and typically moves a centre by 0.1 eV, or by 0.3 for an early metal's d and 0.7 for a metal's p."}, "notes": ["Our DFT code projects the states on free atoms' orbitals, made orthogonal by Löwdin's method, and our own script averages over energy, so counts and shares are approximate.", "A shell's centre is the mean energy of the middle 80% of its filled states, over all its element's atoms, and its marks are the means around their 10% and 90% points. Its count includes its share of the bonds, so a formally empty shell has one too.", "What a shell has below the lowest energy that is counted, as in the 2s bands of N, O and F, is left out, so its count can be short.", "Energies are from the Fermi level, and states are counted down to −12 eV. A shell may have gaps between its marks, so its centre is a mean and needn't be a level. Weight in a distant band can pull a mark far out, and the centre too.", "Densities of states are of both spins, and are converged to about 5%, except beside narrow peaks and in dips. Those at the Fermi level are averaged over about 0.1 eV, so beside a steep edge they take in its tail.", "The rest of the states lies in shells that aren't named, such as most elements' outer s, or in no orbital, as between the atoms. Most metals' empty p shells aren't projected on, so their neighbours' counts and shares take in part of that weight.", "The remaining notes are on the crystal's structure and ground state.", "Without a U, r²SCAN can turn an insulating oxide or halide with moments into a metal.", "r²SCAN can give a metal moments that are too large, or that the real one lacks, and can choose the wrong order."], "caution": "The crystal's structure or ground state is in some doubt; see the notes after the results.", "structure": {"cell": {"a": 4.988, "b": 5.794, "c": 6.541, "alpha": 75.61, "beta": 85.4, "gamma": 68.77}, "sites": [["Ag", "1a", 0, 0, 0], ["Ag", "2i", 0.2953, 0.2545, 0.3114], ["P", "2i", 0.3688, 0.337, 0.7815], ["O", "2i", 0.1933, 0.6094, 0.677], ["O", "2i", 0.239, 0.2332, -0.003], ["O", "2i", 0.3273, 0.675, 0.1716], ["O", "2i", 0.3719, 0.1512, 0.6449]], "relaxed_in": "r²SCAN", "starting_structure": "a calculated one from the Open Quantum Materials Database"}, "values": {"filled_shells": {"Ag 4d": {"electrons_per_atom": 9.4, "centre_eV": -3.08, "lower_mark_eV": -5.5, "upper_mark_eV": -1.3}, "P 3p": {"electrons_per_atom": 1.0, "centre_eV": -5.94, "lower_mark_eV": -7.3, "upper_mark_eV": -2.7}, "O 2p": {"electrons_per_atom": 5.0, "centre_eV": -3.96, "lower_mark_eV": -7.4, "upper_mark_eV": -1.2}}, "states_at_the_fermi_level_per_eV_per_atom": 0.092, "mean_states_per_eV_per_atom_in_ranges_from_the_fermi_level": {"−1.5 to 0 eV": 0.5, "−0.3 to 0 eV": 0.088, "0 to 0.3 eV": 0.36, "0 to 1.5 eV": 0.15}, "shares_at_the_fermi_level_percent": {"Ag 4d": 47, "O 2p": 47, "P 3p": 1, "the rest": 5}, "states_at_the_fermi_level_per_eV_per_atom_of_its_element": {"Ag 4d": 0.19, "P 3p": 0.005, "O 2p": 0.071}}, "ground_state": {"method": "r²SCAN", "program": "our DFT code", "energy_above_hull_meV_per_atom": 24, "magnetic_order": "antiferromagnetic", "kind_of_order_is_decided_in_this_method": false}, "notes_on_the_results": {"notes": ["Within 1.5 eV of the Fermi level the density of states, per eV and atom and averaged over about 0.1 eV, is highest (1.10) at −1.40 eV. Within 1.5 eV of the Fermi level it is lowest (0.000) at the upper end of that range.", "The remaining notes are on the crystal's structure and ground state.", "The magnetic order is undecided, since the lowest states are too close to rank with confidence."]}, "run_times": {"this_property": ["Our DFT code, r²SCAN single point with density of states (26 atoms, 168 k-points, 1,092-point k-mesh for the density of states, spin-polarised): 5.8 min on 16 vCPUs (AMD EPYC)."]}}